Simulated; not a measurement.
{"formula": "K3ScP2", "space_group": "Ibam", "property": "lattice thermal conductivity", "of": {"temperature_K": 600}, "method": {"name": "the phonons' Boltzmann equation with three-phonon, four-phonon and isotope scattering, and wave-like tunnelling between branches, on forces from r²SCAN+rVV10", "program": "The DFT code, phono3py 4.13 and FourPhonon 1.3, with our own scripts for the force constants", "known_error": "In our test of r²SCAN near 300 K on 7 crystals with such strongly damped phonons, it was typically a factor of 1.4 from the measured value, and mostly too low."}, "notes": ["The crystal is taken as perfectly ordered, and any mixing of its elements on one kind of site, as in a solid solution, would usually lower the conductivity, and greatly if their masses differ widely.", "The conductivity is a mean over directions, for the perfect lattice as it is at 0 K, whether or not that survives to this temperature.", "The force constants were fitted to the forces in 118 randomly displaced supercells, with Born charges found by perturbation theory with r²SCAN.", "The strongest bonds set the cubic forces' share, which says little of a loosely held atom.", "The carriers' medians are weighted by the heat that each mode carries, and that of the free path needn't be the product of the other two. These medians follow whichever modes still carry the heat, so more scattering can raise them.", "Branches are counted from the lowest at each wavevector.", "The phonons' mesh has 810 wavevectors, and a listed mode's share of the heat is that of all its equivalent wavevectors together. The modes nearest Γ also stand for the longer waves that the mesh misses, so their shares, and those of the lowest frequencies, depend on the mesh. The four-phonon rates are sampled at random, so the lifetime and share of a mode that is scattered mostly that way can be far off.", "Tunnelling between branches is in the conductivity, and is left out of the shares of the heat and of the medians.", "An element's sites are numbered in the order in which the structure lists them.", "Wavevectors q are in the reciprocal axes of the conventional cell.", "The remaining notes are on the crystal's structure and ground state.", "The gap in r²SCAN+rVV10 is typically 20 to 30% too narrow, by our tests."], "caution": "Some of these results are doubtful; see the notes after them.", "structure": {"cell": {"a": 7.683, "b": 14.488, "c": 6.727}, "sites": [["K", "4a", 0, 0, 0.25], ["K", "8j", 0.2097, 0.3115, 0], ["Sc", "4b", 0.5, 0, 0.25], ["P", "8j", 0.1855, 0.5944, 0]], "relaxed_in": "r²SCAN+rVV10", "starting_structure": "a guess, made by putting other elements into another crystal's structure, and relaxing or resizing it with learned potentials"}, "values": {"conductivity_W_per_m_K": 0.78, "conductivity_by_axis_W_per_m_K": {"a": 0.63, "b": 0.7, "c": 1.0}, "isotopically_pure_conductivity_W_per_m_K": 0.78, "conductivity_in_100_nm_grains_W_per_m_K": 0.71, "conductivity_by_axis_within_one_100_nm_grain_W_per_m_K": {"a": 0.56, "b": 0.61, "c": 0.96}, "frequency_below_which_heat_is_carried_in_100_nm_grains_cm-1": {"50%": 49, "90%": 189}, "percent_of_heat_by_the_lowest_three_branches_in_100_nm_grains": 54, "lattice_thermal_diffusivity_mm2_per_s": 0.6, "isochoric_heat_capacity_MJ_per_m3_K": 1.31, "heat_carriers": {"median_free_path_nm": 4.1, "median_speed_km_per_s": 2.1, "median_lifetime_ps": 2.1, "percent_of_heat_capacity_that_carries_half_the_heat": 1.5}, "frequency_below_which_heat_is_carried_cm-1": {"50%": 41, "90%": 175}, "percent_of_heat_by_frequency_cm-1": {"0 to 50": 57, "50 to 100": 18, "100 to 150": 10, "150 to 200": 7, "200 to 250": 2, "250 to 300": 2, "over 300": 4}, "percent_of_heat_by_branch": {"1": 20, "2": 22, "3": 18, "4": 1, "5": 2, "6": 2, "7 to 36": 35}, "modes_that_carry_the_most_heat": [{"branch": 3, "at": "q = (0, 1/5, 0)", "equivalent_wavevectors": 2, "frequency_cm-1": 20, "speed_km_per_s": 4.3, "lifetime_ps": 20, "percent_of_heat": 3.1}, {"branch": 3, "at": "q = (1/9, 0, 0)", "equivalent_wavevectors": 2, "frequency_cm-1": 19, "speed_km_per_s": 3.8, "lifetime_ps": 15, "percent_of_heat": 1.9}, {"branch": 3, "at": "q = (0, 0, 1/9)", "equivalent_wavevectors": 2, "frequency_cm-1": 28, "speed_km_per_s": 4.8, "lifetime_ps": 7.4, "percent_of_heat": 1.9}, {"branch": 3, "at": "q = (1/9, 1/5, 0)", "equivalent_wavevectors": 4, "frequency_cm-1": 28, "speed_km_per_s": 3.9, "lifetime_ps": 7.5, "percent_of_heat": 1.8}, {"branch": 2, "at": "q = (0, 1/5, 1/9)", "equivalent_wavevectors": 4, "frequency_cm-1": 18, "speed_km_per_s": 2.5, "lifetime_ps": 17, "percent_of_heat": 1.8}, {"branch": 1, "at": "q = (1/9, 1/5, 0)", "equivalent_wavevectors": 4, "frequency_cm-1": 15, "speed_km_per_s": 2.1, "lifetime_ps": 25, "percent_of_heat": 1.8}, {"branch": 2, "at": "q = (0, 1/5, 0)", "equivalent_wavevectors": 2, "frequency_cm-1": 12, "speed_km_per_s": 2.5, "lifetime_ps": 32, "percent_of_heat": 1.7}, {"branch": 2, "at": "q = (1/9, 1/5, 1/9)", "equivalent_wavevectors": 8, "frequency_cm-1": 24, "speed_km_per_s": 2.6, "lifetime_ps": 8.4, "percent_of_heat": 1.6}], "heat_capacity_weighted_anharmonic_linewidth_percent_of_frequency": 7.8, "cubic_forces_at_classical_thermal_displacements_percent_of_harmonic": 30, "four_phonon_percent_of_heat_carrying_phonons_scattering": 21, "tunnelling_percent_of_conductivity": 31}, "ground_state": {"method": "r²SCAN+rVV10", "program": "dft", "energy_above_hull_meV_per_atom": 0, "magnetic_order": "none"}, "notes_on_the_results": {"notes": ["The conductivity would be 21% higher without four-phonon scattering, and 1% lower in the relaxation-time approximation.", "Our own correction for the longest sound waves, which phono3py's mesh samples poorly, gives 8% of the conductivity.", "The grains' walls are taken to scatter every phonon. The conductivity in grains includes 0.24 W/(m K) of tunnelling, which was calculated again with the walls' scattering added to the modes' widths. The values by axis within one grain include tunnelling.", "Tunnelling isn't calculated again for the mean values without four-phonon scattering and with one isotope of each element, but is held at 0.24 W/(m K).", "By the fitted force constants, the lowest optical mode at Γ is 59 cm⁻¹, with 73% of its kinetic energy on K (73% on K2), 14% on P and 13% on Sc; and the lowest mode of the waves that double the cell, at q = (1/2, 1/2, 0), is 27 cm⁻¹, with 85% of its kinetic energy on K (51% on K2 and 34% on K1) and 15% on P. Under 40 cm⁻¹ the fit can be off by tens of cm⁻¹, and can hide a weak instability. A mode can be low because its atoms are heavy, so these shares needn't show which atom is held most loosely.", "At 600 K its phonons are strongly damped. Heat then also shifts their frequencies, which is left out, and can change the value by a third or more.", "A separate calculation of its harmonic spectrum, by frozen waves, found no imaginary mode at its own wavevectors."]}, "run_times": {"this_property": ["Drawing of randomly displaced supercells: 2 s on 4 vCPUs (AMD EPYC).", "r²SCAN+rVV10 single point, 122 runs: from 6 s (48 atoms, 4 k-points) to 45 s (60 atoms, 4 k-points) on 16 vCPUs, summing to 32 min.", "r²SCAN DFPT permittivity and Born charges with their ground state (12 atoms, 72 k-points, further k-points of its own for the field's response): 14 s on 16 vCPUs (AMD EPYC).", "phono3py and FourPhonon, phonon Boltzmann transport with three-phonon scattering and randomly sampled four-phonon processes, after a fit of force constants to given forces (12 atoms, 810 three-phonon q-points): 6.5 min on 16 vCPUs (AMD EPYC).", "Together these used 10 vCPU-hours."]}}